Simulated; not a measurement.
{"formula": "Ag2SnTeSe2", "space_group": "Cmc2_1", "property": "point defect", "of": {"defect": "V on Sn's site"}, "method": {"name": "DD-RSH-CAM supercell at one k-point, with the atoms held where r²SCAN+rVV10 left them after a search in PBEsol, and corrected for its size", "program": "VASP 6.6.1, with our DFT code for the band gap and the permittivities, and pydefect 0.10.1 for the correction", "known_error": "Only four levels of V to Ni in semiconductors were checked, which were 0.5 eV from measured ones on average and up to 1.2."}, "notes": ["Those differ slightly, which adds to the error of any difference between the runs, and can by itself fail a check.", "Where V has a partly filled d or f shell, its levels are less sure, since its structures and spins come from semilocal functionals, and a hybrid too can misplace such a shell.", "Only the nearest neighbours are listed, so longer bonds may be left out.", "The remaining notes are on the crystal's structure and ground state.", "The ground state's two gaps alone don't show whether spin–orbit coupling has inverted the bands.", "r²SCAN+rVV10 puts Cu's and Ag's filled d levels too high, so such a compound's gap is typically 0.6 to 1.1 eV too narrow, and can close."], "caution": "Some of these results are doubtful; see the notes after them.", "structure": {"cell": {"a": 12.781, "b": 7.557, "c": 7.246}, "sites": [["Ag", "8b", 0.1724, 0.1549, 0], ["Sn", "4a", 0, 0.3161, 0.4534], ["Te", "4a", 0, 0.3271, 0.8446], ["Se", "8b", 0.1682, 0.1672, 0.3611]], "relaxed_in": "r²SCAN+rVV10", "starting_structure": "a calculated one from the Alexandria database"}, "values": {"host_band_gap_eV": 0.98, "stable_charges": [0, -1], "transition_levels": [{"charges": "0/-1", "above_valence_band_eV": null, "below_conduction_band_eV": null}]}, "ground_state": {"method": "r²SCAN+rVV10", "program": "our DFT code", "energy_above_hull_meV_per_atom": 61, "magnetic_order": "none"}, "notes_on_the_results": {"notes": ["Charges from +1 to −1 were calculated, in a supercell of 48 atoms whose images lie 10.5 Å apart. There, at one mean-value k-point, away from Γ, VASP relaxed 15 defect structures with PBEsol, and then, with r²SCAN+rVV10, the best at each charge that the defect held. A relaxation stops, often at its first step in the second functional, once it is predicted to gain under 4 meV more in the first or 8 meV in the second, and that gain is counted. One that runs out of steps may have up to 50 meV left. The size correction (after Kumagai and Oba) uses a static permittivity of 10.7 to 12.9 by axis, from our DFT code's perturbation theory with r²SCAN. That functional gives this crystal a direct gap of only 0.27 eV, so the permittivity is a rough one, from a coarse k-mesh that avoids the points of high symmetry.", "VASP then ran DD-RSH-CAM on three of the defect's structures and on the perfect cell, with the atoms held. Those are the states that were stable in r²SCAN or might become so, with any other spin that lay lowest in PBEsol but that neither of the two could hold, and the hybrid hasn't tested any other charge. The valence-band top is the perfect cell's highest level, moved by r²SCAN's step from its k-point to the true top, and the gap of 1.0 eV is DD-RSH-CAM's by our DFT code. These values leave out spin–orbit coupling, which narrows the ground state's gap by 0.09 eV. DD-RSH-CAM's share of exact exchange falls from 100% at short range to 9% at long range, which is the inverse of the crystal's electronic permittivity, and is half way between at 0.4 Å.", "A carrier is widely spread in the hybrid. In so small a cell its exchange with itself and the size correction then make its level too deep, so that isn't settled. In our tests such acceptors came out 0.15 to 0.35 eV deeper than measured.", "As the Fermi level rises through the gap, the defect's charge goes from 0 to −1. (0/−1) isn't settled, and came out 0.10 eV above the valence-band top and 0.88 eV below the conduction-band bottom. No positive state was found to be stable in the gap.", "Counting from the valence-band top, the study from r²SCAN+rVV10's energies, in HSE06's gap of 0.7 eV, has (0/−1) at 0.69 eV. That puts (0/−1) 0.06 eV below HSE06's conduction-band bottom.", "At a charge of 0, with one unpaired electron and 67% of the atoms' spin on one V, it has 2 Se at 2.31 Å and 2 Te at 2.66 Å, where Sn had 2 Se at 2.52 Å and 2 Te at 2.81 to 2.84 Å. At a charge of −1, with two unpaired electrons and 90% of the atoms' spin on one V, it has 2 Se at 2.37 Å and 2 Te at 2.68 to 2.71 Å, where Sn had 2 Se at 2.52 Å and 2 Te at 2.81 to 2.84 Å.", "At a charge of 0, DD-RSH-CAM leaves a force of 1.1 eV/Å, net of any in the perfect cell, on an atom, so that state might gain up to some tenths of an eV by relaxing. At a charge of 0 a carrier has a wide orbital, which in so small a cell gains up to 0.15 eV too much by exchange with itself, so it may be bound that much less."]}, "run_times": {"this_property": ["Our DFT code, r²SCAN DFPT permittivity and Born charges with their ground state (12 atoms, 5×5×5 k-mesh, further k-points of its own for the field's response): 10 min on 4 vCPUs (Intel Xeon 6975P-C).", "Our DFT code, RPA@r²SCAN dielectric matrix at one q-point with its ground state (12 atoms, 2 k-points, 1,460 empty bands, 150 eV screening cutoff): 41 s on 16 vCPUs (AMD EPYC).", "Our DFT code, DD-RSH-CAM single point, 2 runs (12 atoms, 60 k-points): 4.2 to 5.5 min each on 16 vCPUs (AMD EPYC).", "Our DFT code, DD-RSH-CAM's screened stand-in single point with band energies, 2 runs (12 atoms, 60 k-points): 5.1 min (bands at 2 k-points) and 6.3 min (bands at 5 k-points) on 16 vCPUs (AMD EPYC).", "Our DFT code, r²SCAN single point, 2 runs (12 atoms): 8 s (36 k-points) and 26 s (5×5×5 k-mesh) on 4 vCPUs.", "Our DFT code, r²SCAN single point with band energies, 3 runs (12 atoms, 72 k-points): from 17 s (bands at 4 k-points) to 1.8 min (bands at 76 k-points) on 4 vCPUs (Intel Xeon), summing to 2.4 min.", "Our DFT code, HSE06 single point with band energies, 2 runs (12 atoms, 60 k-points): 3.6 min (bands at 2 k-points) and 4.6 min (bands at 5 k-points) on 16 vCPUs (AMD EPYC).", "Our DFT code, HSE06 single point (12 atoms, 60 k-points): 3.1 min on 16 vCPUs (AMD EPYC).", "Our DFT code, r²SCAN single point with band energies (12 atoms, 64 k-points, bands at 4 k-points): 22 s on 4 vCPUs (AMD EPYC).", "Our DFT code, r²SCAN DFPT permittivity and Born charges with their ground state (12 atoms, 3×3×3 k-mesh): 4.0 min on 16 vCPUs (AMD EPYC).", "Our DFT code, r²SCAN DFPT Γ-point phonons with their ground state (12 atoms, 3×3×3 k-mesh): 17 min on 16 vCPUs (AMD EPYC).", "pydefect, finite-size charge corrections, 16 runs: 2 to 3 s each on 4 vCPUs (AMD EPYC), summing to 42 s.", "Its runs, timed or not, include those on the perfect crystal, and the semilocal search for the defect's structures."]}}